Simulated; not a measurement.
{"formula": "Cs2PbO3", "space_group": "Cmcm", "property": "dielectric response", "method": {"name": "r²SCAN perturbation theory, at 0 K", "program": "dft", "known_error": "In our tests of r²SCAN on salts of Pb or Bi, without spin–orbit coupling, no electronic permittivity under 10 was compared with a measurement."}, "notes": ["The indices and the reflectance, at normal incidence, hold well below the gap and above the vibrations, and the polarisability is by Clausius and Mossotti's relation. A single permittivity is a mean over directions, and the single index and the reflectance follow from the mean electronic permittivity. The principal indices are listed lowest first, and the birefringence is their spread.", "Tensors have x along a and y in the plane of a and b, and a Born tensor is that of the atom at its site's listed position, with a row for each direction of the field. An element's sites are numbered in the structure's order.", "The listed frequencies are harmonic, at Γ and transverse, with each degenerate set given once. Stability away from Γ wasn't calculated.", "The remaining notes are on the crystal's structure and ground state.", "The gap in r²SCAN is typically 20 to 30% too narrow, by our tests."], "caution": "Some of these results are doubtful; see the notes after them.", "values": {"static_permittivity": null, "electronic_permittivity": 3.7, "ionic_permittivity": null, "refractive_index": 1.92, "principal_refractive_indices": [1.848, 1.905, 2.011], "birefringence": 0.162, "reflectance_below_the_gap": 0.1, "electronic_polarisability_Å3_per_formula_unit": 15.3, "static_permittivity_tensor": null, "electronic_permittivity_tensor": [[3.42, 0, 0], [0, 3.63, 0], [0, 0, 4.04]], "born_charges_e": [{"site": "Cs", "mean": 1.37, "tensor": [[1.42, -0.18, 0], [-0.02, 1.5, 0], [0, 0, 1.21]]}, {"site": "Pb", "mean": 3.4, "tensor": [[2.44, 0, 0], [0, 3.05, 0], [0, 0, 4.71]]}, {"site": "O1", "mean": -1.97, "tensor": [[-1.5, 0, 0], [0, -2.67, 0], [0, 0, -1.73]]}, {"site": "O2", "mean": -2.09, "tensor": [[-1.88, 0, 0], [0, -1.7, -0.33], [0, -0.49, -2.7]]}], "infrared_active_frequencies_cm-1": [15, 68, 73, 77, 89, 93, 160, 190, 252, 364, 404, 497, 563], "permittivity_that_each_adds": null, "other_optical_frequencies_cm-1": [47, 48, 63, 68, 71, 75, 76, 93, 100, 115, 120, 131, 193, 208, 290, 345, 450, 459, 483, 583], "highest_polar_longitudinal_frequency_cm-1": 602}, "structure": {"cell": {"a": 11.381, "b": 7.843, "c": 6.087}, "sites": [["Cs", "8g", 0.1627, 0.1459, 0.25], ["Pb", "4c", 0, 0.5889, 0.25], ["O", "4c", 0, 0.849, 0.25], ["O", "8e", 0.3757, 0, 0]], "relaxed_in": "r²SCAN", "starting_structure": "a calculated one from the Materials Project"}, "ground_state": {"method": "r²SCAN", "program": "dft", "energy_above_hull_meV_per_atom": 0, "magnetic_order": "none"}, "notes_on_the_results": {"notes": ["The static permittivity is too unsure to count as a result. A polar vibration, at 15 cm⁻¹, is too near zero to tell whether the crystal would distort, since for such a vibration a real frequency under 25 cm⁻¹ can't be told from an imaginary one. As calculated, the static permittivity would be 10.4 along a, 9.56 along b and 197 along c, with a mean of 72.5. The polar vibrations' mean frequency, weighted by what each adds and taken over inverse squares, is only roughly 15 cm⁻¹.", "The lowest optical vibration's kinetic energy is 49% O, 32% Cs and 19% Pb, and the highest one's 95% O.", "The structure's symmetry forbids piezoelectricity."]}, "run_times": {"this_property": ["r²SCAN DFPT Γ-point phonons, permittivity and Born charges with their ground state (12 atoms, 72 k-points, further k-points of its own for the field's response): 35 s on 16 vCPUs (AMD EPYC)."]}}